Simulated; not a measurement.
{"series": "Adatoms on Rh(111) under 1.5% of biaxial compression", "what_changes": "the adatom", "about": "These values are gathered from the members' own records, and the series may have further members that aren't given here. A pair of members is compared in the methods that have both. The methods disagree on it if two put it in opposite orders, each by more than any stated margin, and it's otherwise too close to tell if one is within that margin. Signs are counted likewise. A percentage is null where the mean size is within the margin. Agreement between methods doesn't show that they're right.", "quantities": [{"quantity": "barrier for hopping, in the easiest direction, in eV", "methods_and_checks": ["Plane-wave PAW in the DFT code. Sites and paths were searched on a learned potential that was corrected to each member's first method, and were converged in every semilocal one, while any hybrid's values are single points. A barrier for hopping is the highest saddle on the lowest route that was found from the adatom's lowest site to a copy of it, less that site's energy. On flat faces, mostly of metals, r²SCAN+rVV10's barriers have a median error of 26% against 87 measurements, which misses our mark of 20%. No strained, capped, alloyed or partly covered metal was among them."], "members": [{"member": "Al", "note": "Its own record lists a doubt.", "PBEsol": 0.181, "r²SCAN+rVV10": 0.193, "RPBE": 0.168}, {"member": "Ti", "note": "Its own record lists a doubt.", "PBEsol": 0.293, "r²SCAN+rVV10": 0.295, "RPBE": 0.268}, {"member": "Mn", "note": "Its own record lists a doubt.", "PBEsol": 0.127, "r²SCAN+rVV10": 0.105, "RPBE": 0.104}, {"member": "Co", "note": "Its own record lists a doubt.", "PBEsol": 0.171, "r²SCAN+rVV10": 0.121, "RPBE": 0.141}, {"member": "Ni", "note": "Its own record lists a doubt.", "PBEsol": 0.152, "r²SCAN+rVV10": 0.185, "RPBE": 0.143}, {"member": "Cu", "note": "Its own record lists a doubt.", "PBEsol": 0.117, "r²SCAN+rVV10": 0.116, "RPBE": 0.097}, {"member": "Mo", "note": "Its own record lists a doubt.", "PBEsol": 0.415, "r²SCAN+rVV10": 0.405, "RPBE": 0.394}, {"member": "Ru", "note": "Its own record lists a doubt.", "PBEsol": 0.181, "r²SCAN+rVV10": 0.136, "RPBE": 0.151}, {"member": "Rh", "note": "Its own record lists a doubt.", "PBEsol": 0.156, "r²SCAN+rVV10": 0.112, "RPBE": 0.14}, {"member": "Ag", "note": "Its own record lists a doubt.", "PBEsol": 0.085, "r²SCAN+rVV10": 0.08, "RPBE": 0.063}, {"member": "Ta", "note": "Its own record lists a doubt.", "PBEsol": 0.393, "r²SCAN+rVV10": 0.39, "RPBE": 0.368}, {"member": "W", "note": "Its own record lists a doubt.", "PBEsol": 0.442, "r²SCAN+rVV10": 0.434, "RPBE": 0.416}, {"member": "Ir", "note": "Its own record lists a doubt.", "PBEsol": 0.221, "r²SCAN+rVV10": 0.168, "RPBE": 0.193}, {"member": "Pt", "note": "Its own record lists a doubt.", "PBEsol": 0.193, "r²SCAN+rVV10": 0.201, "RPBE": 0.175}, {"member": "Au", "note": "Its own record lists a doubt.", "PBEsol": 0.131, "r²SCAN+rVV10": 0.125, "RPBE": 0.103}], "agreement": {"margin": 0.02, "all methods": {"on_each_member's_sign": {"agree": 15, "disagree": 0}, "on_each_pair's_order": {"agree": 78, "disagree": 3, "too_close_to_tell": 24}}, "r²SCAN+rVV10 against PBEsol": {"on_each_member's_sign": {"agree": 15, "disagree": 0}, "on_each_pair's_order": {"agree": 79, "disagree": 3, "too_close_to_tell": 23}, "mean_difference": -0.0128, "mean_absolute_difference_as_percent_of_the_mean_size": 9.3, "mean_absolute_difference_in_changes_between_members_as_percent_of_their_mean_size": 22.9}, "RPBE against PBEsol": {"on_each_member's_sign": {"agree": 15, "disagree": 0}, "on_each_pair's_order": {"agree": 91, "disagree": 0, "too_close_to_tell": 14}, "mean_difference": -0.0223, "mean_absolute_difference_as_percent_of_the_mean_size": 10.3, "mean_absolute_difference_in_changes_between_members_as_percent_of_their_mean_size": 5.8}}}, {"quantity": "adsorption energy, in eV", "methods_and_checks": ["Plane-wave PAW in the DFT code. Sites and paths were searched on a learned potential that was corrected to each member's first method, and were converged in every semilocal one, while any hybrid's values are single points. An adsorption energy is from the clean slab and the free atom, and is negative where the atom binds. Against 26 measured adsorption energies of metal atoms, nearly all on metals, r²SCAN+rVV10's median error is 26% (0.53 eV; always guessing the measured median gives 15%), and it binds too strongly in 21. That misses our mark of 10%."], "members": [{"member": "Al", "note": "Its own record lists a doubt.", "PBEsol": -4.647, "r²SCAN+rVV10": -4.653, "RPBE": -3.88}, {"member": "Ti", "note": "Its own record lists a doubt.", "PBEsol": -6.99, "r²SCAN+rVV10": -6.126, "RPBE": -5.848}, {"member": "Mn", "note": "Its own record lists a doubt.", "PBEsol": -3.938, "r²SCAN+rVV10": -3.687, "RPBE": -3.034}, {"member": "Co", "note": "Its own record lists a doubt.", "PBEsol": -4.318, "r²SCAN+rVV10": -3.789, "RPBE": -3.144}, {"member": "Ni", "note": "Its own record lists a doubt.", "PBEsol": -4.288, "r²SCAN+rVV10": -3.777, "RPBE": -3.202}, {"member": "Cu", "note": "Its own record lists a doubt.", "PBEsol": -3.4, "r²SCAN+rVV10": -3.437, "RPBE": -2.573}, {"member": "Mo", "note": "Its own record lists a doubt.", "PBEsol": -5.503, "r²SCAN+rVV10": -4.389, "RPBE": -4.214}, {"member": "Ru", "note": "Its own record lists a doubt.", "PBEsol": -5.255, "r²SCAN+rVV10": -4.565, "RPBE": -3.924}, {"member": "Rh", "note": "Its own record lists a doubt.", "PBEsol": -4.95, "r²SCAN+rVV10": -4.139, "RPBE": -3.655}, {"member": "Ag", "note": "Its own record lists a doubt.", "PBEsol": -2.761, "r²SCAN+rVV10": -2.854, "RPBE": -1.959}, {"member": "Ta", "note": "Its own record lists a doubt.", "PBEsol": -8.545, "r²SCAN+rVV10": -7.955, "RPBE": -7.149}, {"member": "W", "note": "Its own record lists a doubt.", "PBEsol": -7.08, "r²SCAN+rVV10": -6.211, "RPBE": -5.772}, {"member": "Ir", "note": "Its own record lists a doubt.", "PBEsol": -5.79, "r²SCAN+rVV10": -5.073, "RPBE": -4.395}, {"member": "Pt", "note": "Its own record lists a doubt.", "PBEsol": -5.2, "r²SCAN+rVV10": -4.955, "RPBE": -4.041}, {"member": "Au", "note": "Its own record lists a doubt.", "PBEsol": -3.321, "r²SCAN+rVV10": -3.431, "RPBE": -2.415}], "agreement": {"margin": 0.02, "all methods": {"on_each_member's_sign": {"agree": 15, "disagree": 0}, "on_each_pair's_order": {"agree": 96, "disagree": 8, "too_close_to_tell": 1}}, "r²SCAN+rVV10 against PBEsol": {"on_each_member's_sign": {"agree": 15, "disagree": 0}, "on_each_pair's_order": {"agree": 97, "disagree": 6, "too_close_to_tell": 2}, "mean_difference": 0.463, "mean_absolute_difference_as_percent_of_the_mean_size": 9.8, "mean_absolute_difference_in_changes_between_members_as_percent_of_their_mean_size": 25.9}, "RPBE against PBEsol": {"on_each_member's_sign": {"agree": 15, "disagree": 0}, "on_each_pair's_order": {"agree": 101, "disagree": 4}, "mean_difference": 1.12, "mean_absolute_difference_as_percent_of_the_mean_size": 22.1, "mean_absolute_difference_in_changes_between_members_as_percent_of_their_mean_size": 14.5}}}]}